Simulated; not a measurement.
{"formula": "BaLaSb2Se6", "space_group": "P2_1/c", "property": "electric field gradients and quadrupole couplings", "method": {"name": "r²SCAN+rVV10", "program": "dft", "known_error": "In our tests on 74 crystals, 83 quadrupole couplings of various elements lay typically 10% from the measured ones, and within 25% four times in five, though small ones can be far off."}, "notes": ["The gradients are for atoms at rest. Vzz is the tensor's principal value of largest size. A coupling is the size of eQVzz/h, for the isotope's tabulated quadrupole moment Q (Stone, IAEA, INDC(NDS)-0833, 2021). A site's number counts its element's sites in the structure's order.", "Spin–orbit coupling is left out, which can move the gradients at and beside Sb. In our tests it moved some heavy elements' by next to nothing, and Bi's in Bi₂Se₃ by over half.", "The remaining notes are on the crystal's structure and ground state.", "Without spin–orbit coupling, a narrow gap in r²SCAN+rVV10 of a compound of Sb, Te, Hg or Tl can be too wide as well as too narrow."], "caution": "Some of these results are doubtful; see the notes after them.", "structure": {"cell": {"a": 4.397, "b": 15.309, "c": 16.874, "beta": 92.68}, "sites": [["Ba", "4e", 0.2378, 0.2101, 0.3273], ["La", "4e", 0.2046, 0.1268, 0.5929], ["Sb", "4e", 0.202, 0.6304, 0.4732], ["Sb", "4e", 0.2303, 0.5263, 0.6967], ["Se", "4e", 0.1692, 0.5337, 0.2055], ["Se", "4e", 0.1943, 0.0875, 0.9104], ["Se", "4e", 0.2465, 0.1715, 0.1281], ["Se", "4e", 0.2686, 0.7086, 0.0226], ["Se", "4e", 0.2797, 0.6734, 0.7791], ["Se", "4e", 0.3269, 0.0137, 0.4418]], "relaxed_in": "r²SCAN+rVV10", "starting_structure": "a calculated one from the Materials Project"}, "values": {"sites": {"Ba": {"Vzz_1e21_V_per_m2": 6.28, "asymmetry": 0.21, "isotope": "137Ba", "quadrupole_coupling_size_MHz": 35.9, "highest_NQR_line_MHz": 18.1}, "La": {"Vzz_1e21_V_per_m2": 4.74, "asymmetry": 0.98, "isotope": "139La", "quadrupole_coupling_size_MHz": 23.6, "highest_NQR_line_MHz": 4.54}, "Sb1": {"Vzz_1e21_V_per_m2": -14.5, "asymmetry": 0.64, "Vzz_axis": "at 44° to its shortest bond (to Se)", "isotope": "121Sb", "quadrupole_coupling_size_MHz": 190, "highest_NQR_line_MHz": 53.3}, "Sb2": {"Vzz_1e21_V_per_m2": -14.4, "asymmetry": 0.41, "Vzz_axis": "at 35° to its shortest bond (to Se)", "isotope": "121Sb", "quadrupole_coupling_size_MHz": 189, "highest_NQR_line_MHz": 54.9}, "Se1": {"Vzz_1e21_V_per_m2": 24.7, "asymmetry": 0.57}, "Se2": {"Vzz_1e21_V_per_m2": -24.2, "asymmetry": 0.34}, "Se3": {"Vzz_1e21_V_per_m2": 24.7, "asymmetry": 0.09}, "Se4": {"Vzz_1e21_V_per_m2": 24.6, "asymmetry": 0.16}, "Se5": {"Vzz_1e21_V_per_m2": 22.5, "asymmetry": 0.13}, "Se6": {"Vzz_1e21_V_per_m2": 51.9, "asymmetry": 0.22}}}, "ground_state": {"method": "r²SCAN+rVV10", "program": "dft", "energy_above_hull_meV_per_atom": 0, "magnetic_order": "none"}, "notes_on_the_results": {"notes": ["By Löwdin's projections, Sb1's p orbital along the axis of Vzz holds 0.92 electrons, and the two across it 0.79 each on average; Sb2's p orbital along the axis of Vzz holds 0.92 electrons, and the two across it 0.79 each on average. These counts move charge from anions to cations, so they compare only between sites with like neighbours, and to about 0.03 electron. In our tests an imbalance of under 0.2 electron followed the gradient poorly.", "Where the asymmetry is near 1, Vzz's sign and axis say little."]}, "run_times": {"this_property": ["r²SCAN+rVV10 single point with electric field gradients (40 atoms, 40 k-points): 58 s on 16 vCPUs (AMD EPYC).", "r²SCAN+rVV10 single point (40 atoms, 40 k-points): 95 s on 16 vCPUs (AMD EPYC).", "Together these used 41 vCPU-minutes."]}}